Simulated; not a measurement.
{"subject": "Diffusion of one H adatom on bare GaAs(110)", "series": ["Adatoms on bare GaAs(110), in which the adatom changes", "H adatoms on bare faces of compounds and semiconductors, in which the substrate changes"], "substrate": "The cell has Ga₃₀As₃₀ and one adatom, in 11.98 × 11.30 Å at 90°, and is 24.0 Å high. The slab was cut from the bulk crystal, with 5 atomic layers and a bare, relaxed back. The lowest 2 are held. Its lattice constants are r²SCAN+rVV10's. The clean slab was relaxed in each semilocal method, also from one random shake, which found nothing lower by over 0.02 eV.", "method": {"r²SCAN+rVV10": "Plane-wave PAW in the DFT code, with a cutoff of 510 eV (the middle of a smooth one), 2 × 2 k-points shifted off Γ, Gaussian smearing of 0.01 eV extrapolated to zero, and a dipole correction. Spin is collinear, with a free moment. Each site and saddle is converged to 0.03 eV/Å on DFT's own forces, and each saddle's DFT curvature along its path is negative or nearly zero, unless a doubt says otherwise. Forces had an SCF tolerance of 1e-6 eV an atom, which is looser than the default. Each energy had the default, and the program's search for lower electronic states.", "rev-vdW-DF2": "Converged in the same way in the same cell, with a cutoff of 510 eV. r²SCAN+rVV10's points didn't give its barriers, so it had a search of its own, from those paths.", "PBEsol": "Converged in the same way in the same cell, with a cutoff of 510 eV. Its points began at r²SCAN+rVV10's, and it had no search of its own for other sites or paths.", "HSE06+D3(BJ)": "Single points on r²SCAN+rVV10's structures, at 510 eV, with the search for lower electronic states. D3 has its published weights, under which its coefficients can jump along a path, so the barriers are HSE06's without it. Only each route's highest saddle was repeated.", "search": "The learned potential PET-MAD-S v1.6.0, corrected to this case's 211 r²SCAN+rVV10 points, proposed the structures. From 16 unlike places it found 7 sites and traced 45 paths between sites. Exchange with the surface's atoms isn't covered. Every energy here is DFT's, but which sites a saddle joins, and the stability of each point in other directions, rest on that corrected potential. One more round let routes stop at minima beneath the surface that lie above the lowest site, and gave no clearly lower route on the corrected potential.", "left_out": "The energies have no zero-point or thermal part, and no spin–orbit coupling. The cell is neutral, and the surface has no defects but those named."}, "known_errors": ["Against 87 measured barriers on flat faces, mostly of metals, r²SCAN+rVV10's median error is 26% (0.08 eV), more often too high than too low, which misses our mark of 20%. Between cases that share an adatom or a substrate and differ by over 0.1 eV, it has the right order in 169 of 186 pairs, with a mean error of 47% of the mean difference. The measurements have errors too, and those of different laboratories sometimes differ severalfold. Only 9 of them aren't on metals (Ge(001), Si(001), TiO2(110), graphene), and there the median error is 31% (0.09 eV), or 26% in PBEsol.", "Against 26 measured adsorption energies of metal atoms, nearly all on metals, r²SCAN+rVV10's median error is 26% (0.53 eV; always guessing the measured median gives 15%), and it binds too strongly in 21. That misses our mark of 10%.", "A harder search from other starts, begun on another potential, was made for 19 random cases of this sort (4 slower ones, on the less symmetric faces above all, had not ended, and may do worse). It changed 1 of 18 barriers by over 0.03 eV (+0.12 eV), and 3 more had a value in only one of the searches. Rearranged structures are only met by chance, and it met one over 0.1 eV below the usual search's lowest in 4 of those cases. In one its lowest site was 0.1 eV (3%) lower.", "Thicker or wider slabs of this sort weren't tried with an adatom."], "meanings": "An adsorption energy is from the clean slab and the free atom, and is negative where the atom binds. A barrier for hopping is the highest saddle on the lowest route that was found from the adatom's lowest site to a copy of it, less that site's energy. A structure counts as rearranged, and not as a site, if an atom of the slab has left its place, or if the adatom lies over 2 Å below where it would touch the slab from above (by covalent radii).", "doubts": ["Some of these results are doubtful; see the notes after them."], "energies_eV": {"barrier for hopping, in the easiest direction": {"r²SCAN+rVV10": 0.993, "rev-vdW-DF2": 0.854, "PBEsol": 0.824, "HSE06": 0.998}, "barrier for hopping, in any other direction": {"r²SCAN+rVV10": 1.047, "rev-vdW-DF2": 0.885, "PBEsol": 0.844, "HSE06": 1.105}, "adsorption energy": {"r²SCAN+rVV10": -1.658, "rev-vdW-DF2": -1.736, "PBEsol": -1.658, "HSE06+D3(BJ)": -1.56}}, "agreement_between_methods": ["The barrier for hopping spans 0.174 eV among these 4 methods, or 19% of their mean size.", "The adsorption energy spans 0.176 eV among these 4 methods, or 11% of their mean size.", "They agree on the sign of each energy that more than one of them gives."], "rates_per_second": {"about": "At 25, 100, 250 and 400 °C, for crossing one copy of that saddle from the site that its barrier counts from, by transition-state theory with no tunnelling or recrossing. Every method takes r²SCAN+rVV10's prefactors, which treat the adatom alone, on a held slab, as a quantum harmonic oscillator. The prefactors haven't been checked against measurements, and an error of 0.1 eV in a barrier changes a rate 49-fold at 25 °C and 5.6-fold at 400 °C.", "hopping, in the easiest direction": {"prefactor": "2.9e14, 1.7e14, 9.2e13, 6.9e13 (from vibrations of 16.2, 17.2 and 65.1 THz at the site, and 11.4 and 39.7 THz across the saddle)", "r²SCAN+rVV10": "4.7e-3, 6.4e0, 2.5e4, 2.5e6", "rev-vdW-DF2": "1.1e0, 4.8e2, 5.5e5, 2.8e7", "PBEsol": "3.4e0, 1.2e3, 1.1e6, 4.7e7", "HSE06": "3.9e-3, 5.5e0, 2.2e4, 2.3e6", "fastest_over_slowest": "8.7e2, 2.2e2, 47, 20"}, "hopping, in any other direction": {"prefactor": "7.4e14, 3.4e14, 1.5e14, 1.0e14 (from vibrations of 16.2, 17.2 and 65.1 THz at the site, and 17.6 and 21.0 THz across the saddle)", "r²SCAN+rVV10": "1.5e-3, 2.5e0, 1.2e4, 1.5e6", "rev-vdW-DF2": "8.1e-1, 3.8e2, 4.5e5, 2.4e7", "PBEsol": "4.0e0, 1.4e3, 1.1e6, 4.9e7", "HSE06": "1.5e-4, 4.1e-1, 3.4e3, 5.5e5", "fastest_over_slowest": "2.6e4, 3.4e3, 3.3e2, 90"}}, "routes_in_r²SCAN+rVV10": {"barrier for hopping, in the easiest direction": "The route runs along the [1-10] chains. On the corrected potential the route has 5 moves, of 0.2, 0.1, 2.0, 2.8 and 2.0 Å, and advances by (4.0, 0.0) Å. A move of under 0.3 Å is the surface's own rearrangement, such as a dimer's flip.", "barrier for hopping, in any other direction": "The route runs across the [1-10] chains. On the corrected potential the route has 3 moves, of 2.0, 1.6 and 3.2 Å, and advances by (0.0, -5.7) Å."}, "sites_and_saddles_in_r²SCAN+rVV10": {"lowest site": {"nearest_neighbours_A": "1 As at 1.51", "height_over_the_clean_slab's_outermost_atom_A": 0.81, "most_displaced_atom_of_the_slab": "Ga, by 0.75 Å", "adatom's_Bader_charge_e": -0.21, "adatom's_Hirshfeld_moment_muB": 0.0, "cell's_moment_muB": 1.0, "highest_filled_and_lowest_empty_level_at_the_sampled_k_points_from_the_vacuum_eV": {"r²SCAN+rVV10": [-4.59, -3.76], "HSE06+D3(BJ)": [-4.63, -3.56]}, "atoms_around_the_adatom_A": "H 0.00 0.00 0.00; As -0.21 -0.96 -1.15; Ga -0.16 0.61 -3.07; Ga 2.00 -1.91 -1.49; Ga -2.38 -2.29 -0.93; As 3.86 -0.61 -0.78; As 1.85 1.99 -3.04"}, "saddle of the hop in the easiest direction": {"energy_over_the_lowest_site_eV": 0.993, "nearest_neighbours_A": "1 As at 1.65", "height_over_the_clean_slab's_outermost_atom_A": 0.99, "most_displaced_atom_of_the_slab": "As, by 0.32 Å", "adatom's_Bader_charge_e": -0.25, "adatom's_Hirshfeld_moment_muB": 0.13, "cell's_moment_muB": 1.0, "highest_filled_and_lowest_empty_level_at_the_sampled_k_points_from_the_vacuum_eV": {"r²SCAN+rVV10": [-4.67, -4.11], "HSE06+D3(BJ)": [-4.7, -3.91]}, "adatom's_rough_share_of_the_motion_along_the_path": 0.56, "atoms_around_the_adatom_A": "H 0.00 0.00 0.00; As 0.70 1.29 -0.76; Ga -1.30 0.23 -1.67; Ga 2.75 0.31 -1.65; As -3.23 1.47 -0.96; As -1.17 -1.57 -3.24"}, "saddle of the hop in another direction": {"energy_over_the_lowest_site_eV": 1.047, "nearest_neighbours_A": "1 As at 1.99, 1 Ga at 2.18", "height_over_the_clean_slab's_outermost_atom_A": 0.23, "most_displaced_atom_of_the_slab": "Ga, by 0.58 Å", "adatom's_Bader_charge_e": -0.2, "adatom's_Hirshfeld_moment_muB": 0.18, "cell's_moment_muB": 1.0, "highest_filled_and_lowest_empty_level_at_the_sampled_k_points_from_the_vacuum_eV": {"r²SCAN+rVV10": [-5.19, -4.65], "HSE06+D3(BJ)": [-5.29, -4.46]}, "adatom's_rough_share_of_the_motion_along_the_path": 0.78, "atoms_around_the_adatom_A": "H 0.00 0.00 0.00; As 0.83 -1.78 -0.33; Ga -0.79 1.91 -0.67; Ga 0.98 -0.81 -2.59; As -1.02 0.55 -2.65; Ga -1.12 -3.14 -0.89; As 1.04 3.47 -0.19; As -3.10 -1.97 -0.24; As 3.00 0.58 -2.50; Ga -3.01 -0.85 -2.45; Ga 3.07 2.39 -0.88"}, "other site 1": {"energy_over_the_lowest_site_eV": 0.015, "nearest_neighbours_A": "1 Ga at 1.55", "height_over_the_clean_slab's_outermost_atom_A": 1.1, "most_displaced_atom_of_the_slab": "Ga, by 0.75 Å", "adatom's_Bader_charge_e": -0.35, "adatom's_Hirshfeld_moment_muB": 0.0, "cell's_moment_muB": 1.0, "highest_filled_and_lowest_empty_level_at_the_sampled_k_points_from_the_vacuum_eV": {"r²SCAN+rVV10": [-5.56, -4.9]}, "atoms_around_the_adatom_A": "H 0.00 0.00 0.00; Ga 0.17 0.93 -1.23; As -0.07 -0.38 -3.31; As -1.98 2.25 -1.47; As 1.95 2.59 -1.07; As 1.93 -3.07 -1.11; As -2.06 -3.06 -1.09"}, "other site 2": {"energy_over_the_lowest_site_eV": 0.778, "nearest_neighbours_A": "1 As at 1.57", "height_over_the_clean_slab's_outermost_atom_A": 0.21, "most_displaced_atom_of_the_slab": "Ga, by 0.59 Å", "adatom's_Bader_charge_e": -0.29, "adatom's_Hirshfeld_moment_muB": 0.01, "cell's_moment_muB": 1.0, "highest_filled_and_lowest_empty_level_at_the_sampled_k_points_from_the_vacuum_eV": {"r²SCAN+rVV10": [-4.67, -4.13]}, "atoms_around_the_adatom_A": "H 0.00 0.00 0.00; As 0.93 1.26 -0.02; Ga -1.47 0.34 -1.36; Ga 2.85 0.03 -0.87; Ga 0.48 2.25 -2.33; As -1.34 -1.81 -2.46; As -3.34 1.31 -0.19; As 2.66 -1.79 -2.43; Ga 0.66 -3.23 -2.34"}}, "in_the_other_searches": {"rev-vdW-DF2": {"lowest site": {"nearest_neighbours_A": "1 As at 1.53", "size_of_the_adatom's_moment_muB": 0.0}, "saddle of the easiest hop": {"nearest_neighbours_A": "1 As at 1.94, 1 Ga at 2.13", "size_of_the_adatom's_moment_muB": 0.13}}}, "clean_surface": {"band_edges_on_a_Γ_centred_2x2_mesh_from_the_vacuum_eV": {"r²SCAN+rVV10": [-5.17, -4.16], "HSE06+D3(BJ)": [-5.33, -4.0]}, "the_same_at_the_k_points_of_the_adatom's_runs,_which_can_miss_the_edges": {"r²SCAN+rVV10": [-5.54, -3.85], "HSE06+D3(BJ)": [-5.7, -3.67]}}, "free_atom": {"moment_muB": {"r²SCAN+rVV10": 1.0, "rev-vdW-DF2": 1.0, "PBEsol": 1.0, "HSE06+D3(BJ)": 1.0}}, "notes_on_the_results": {"doubts": ["The search in r²SCAN+rVV10 ended with a site or path that DFT hadn't converged and that might change a barrier.", "rev-vdW-DF2 converged on a lower saddle than the one given, which the search's last paths don't include, so it may have missed a lower route.", "The separate search in rev-vdW-DF2 gave a lower barrier for hopping in any other direction. Its saddle isn't quite r²SCAN+rVV10's, so the difference may be a missed path's, and not the functional's."]}, "run_times": ["r²SCAN+rVV10 relaxation of a clean slab (60 atoms): 88 s on 16 vCPUs (AMD EPYC).", "search for sites and paths on the learned potential PET-MAD-S v1.6.0 (61 atoms): 249 s on 8 vCPUs (Intel Xeon).", "r²SCAN+rVV10 single points that steer the search in the DFT code, 26 runs (61 atoms): 12 to 26 s each on one H100.", "search for sites and paths on the learned potential PET-MAD-S v1.6.0, corrected to the DFT points so far, 9 runs (61 atoms): 413 to 1,032 s each on 8 vCPUs (AMD EPYC, Intel Xeon).", "r²SCAN+rVV10 points that settle a minimum, and its search for lower states, in the DFT code, 6 runs (61 atoms): 57 to 96 s each on one H100.", "r²SCAN+rVV10 points that settle a saddle, and its search for lower states, in the DFT code, 15 runs (61 atoms): 52 to 280 s each on one H100.", "search for sites and paths on the learned potential PET-MAD-S v1.6.0, corrected to the DFT points so far, 18 runs (61 atoms): 292 to 1,312 s each on 16 vCPUs (AMD EPYC, Intel Xeon).", "r²SCAN+rVV10 single point of a clean slab, with the search for lower states, in the DFT code (60 atoms): 128 s on 16 vCPUs (AMD EPYC).", "r²SCAN+rVV10 states of a free atom in the DFT code (1 atoms): 43 s on 8 vCPUs (AMD EPYC).", "r²SCAN+rVV10 single point of a clean slab, for its band edges, in the DFT code (60 atoms): 7 s on one H200.", "r²SCAN+rVV10 single points for the adatom's vibrations in the DFT code, 3 runs (61 atoms): 25 to 32 s each on one H100.", "rev-vdW-DF2 relaxation of a clean slab, 2 runs (60 atoms): 38 to 86 s each on 16 vCPUs (AMD EPYC, Intel Xeon).", "rev-vdW-DF2 single point of a clean slab, with the search for lower states, in the DFT code (60 atoms): 12 s on one H100.", "rev-vdW-DF2 states of a free atom in the DFT code (1 atoms): 23 s on 8 vCPUs (AMD EPYC).", "rev-vdW-DF2 points that settle a saddle, and its search for lower states, in the DFT code, 15 runs (61 atoms): 39 to 205 s each on one H100.", "rev-vdW-DF2 points that settle a minimum, and its search for lower states, in the DFT code, 4 runs (61 atoms): 39 to 51 s each on one H100.", "rev-vdW-DF2 single points that steer the search in the DFT code, 23 runs (61 atoms): 9 to 21 s each on one H100.", "PBEsol relaxation of a clean slab, 2 runs (60 atoms): 19 to 67 s each on 16 vCPUs (AMD EPYC, Intel Xeon).", "PBEsol single point of a clean slab, with the search for lower states, in the DFT code (60 atoms): 12 s on one H100.", "PBEsol states of a free atom in the DFT code (1 atoms): 8 s on 8 vCPUs (AMD EPYC).", "PBEsol points that settle a saddle, and its search for lower states, in the DFT code, 3 runs (61 atoms): 37 to 45 s each on one H100.", "PBEsol points that settle a minimum, and its search for lower states, in the DFT code, 2 runs (61 atoms): 35 to 37 s each on one H100.", "HSE06+D3(BJ) single point of a clean slab, with the search for lower states, in the DFT code (60 atoms): 44 s on one H100.", "HSE06+D3(BJ) states of a free atom in the DFT code (1 atoms): 17 s on 8 vCPUs (AMD EPYC).", "HSE06+D3(BJ) single point of a clean slab, for its band edges, in the DFT code (60 atoms): 12 s on one H200.", "HSE06+D3(BJ) single points, with the search for lower states, in the DFT code (61 atoms): 189 s on one H100."]}